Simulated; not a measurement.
{"material": "amorphous As₃₉Se₄₂S₁₉", "nominal_atomic_percent": {"As": 39.0, "S": 19.0, "Se": 42.0}, "how_its_cells_were_made": "A learned potential (a NEP) cooled 6 melts of about 100 atoms (starting temperature 1200 K) at 0.7 K/ps, under 0.3 GPa, and another, PET-MAD, annealed them. VASP, in r²SCAN+rVV10 without spin, then relaxed each glass's atoms and volume at 0 K. The melts were cooled under a load, which was chosen to bring six trial glasses near their measured densities. So fast a quench leaves more disorder than a real glass has, and the composition may really crystallise or unmix.", "cells": 6, "density": {"method": "The volume that VASP's r²SCAN+rVV10 gave after the learned potential's quench.", "known_error": "It was about 4% under the measured density in 32 chalcogenide glasses and films.", "g_per_cm3": 4.03}, "thermal_conductivity": {"method": "Calculated by the harmonic theory of Allen and Feldman, in r²SCAN+rVV10 without spin, by our plane-wave PAW DFT code. That relaxed each cell's atoms again at its volume, to 0.003 eV/Å, and found its force constants by perturbation theory, at 300 eV and Γ. They were interpolated to 4×4×4 wavevectors, with the long-ranged forces of the Born charges. A mode's diffusivity sums its couplings to the others by the heat flux, and we gave that sum's delta function a Gaussian's standard deviation of 0.44 to 0.45 meV, which is four spacings of the lower half of the modes. The modes have Bose–Einstein statistics, and the structure is frozen at every temperature. Anharmonicity, the long free paths of sound waves, any electrons' heat and a film's interfaces are left out.", "known_error": "It usually reads low, and it failed its check on changes. For about 35 chalcogenide glasses and films at room temperature, it gave a median of about 0.75 of the measured value, and 0.6 to 1.15 for eight in ten. Most bulk selenides read about 0.7, as did Ge₂Sb₂Te₅, the best-measured film, while one laboratory's films and two Te-rich glasses mostly read high. It followed the changes among bulk Ge–Ga–Se glasses, but among like tellurides it did worse than assuming none. Other temperatures are unchecked, and many such glasses soften or crystallise below 600 K.", "numerical_tests": "In tests on about ten chalcogenide cells, another k-point moved the value at 300 K by up to 4%, and the recommended 500 eV by about 1% at most. Leaving out the Born charges' forces lowered it by 2 to 6%. VASP's force constants, with our own sum, gave 7% more in one cell. Twice the atoms moved GeSe₂'s by −1 ± 3%.", "at_300_k_w_per_m_k": 0.147, "its_standard_error_over_the_cells": 0.004, "by_cell_at_300_k_w_per_m_k": {"1": 0.148, "2": 0.138, "3": 0.153, "4": 0.134, "5": 0.162, "6": 0.146}, "thermal_diffusivity_at_300_k_mm2_per_s": 0.107, "by_temperature_w_per_m_k": {"100 K": 0.131, "150 K": 0.14, "200 K": 0.144, "250 K": 0.146, "300 K": 0.147, "400 K": 0.148, "500 K": 0.148, "600 K": 0.149}}, "minimum_thermal_conductivity": {"method": "Cahill and Pohl's formula, for comparison, with the speeds of sound from Voigt's averages of VASP's r²SCAN+rVV10 elastic constants. For those a learned potential proposed how the ions follow a strain.", "known_error": "It reads high. For about 35 chalcogenides, the value at 300 K was a median 1.3 times the measured one, and 1.1 to 2.1 for eight in ten. Such cells' Young's moduli average about 14% under the measured ones, so the speeds are probably a little low.", "longitudinal_and_transverse_speeds_km_per_s": [2.27, 1.2], "at_300_k_w_per_m_k": 0.28, "at_high_temperature_w_per_m_k": 0.28}, "thermodynamics": {"method": "Our harmonic sums over the same r²SCAN+rVV10 modes of our DFT code, at constant volume.", "known_error": "They weren't checked against measurements. They leave out anharmonicity, expansion, the glass transition and the configurational entropy.", "heat_capacity_j_per_g_k": {"100 K": 0.239, "150 K": 0.29, "200 K": 0.317, "250 K": 0.332, "300 K": 0.341, "400 K": 0.351, "500 K": 0.355, "600 K": 0.358}, "vibrational_entropy_at_300_k_j_per_k_and_mole_of_atoms": 39.5, "zero_point_energy_mev_per_atom": 29.6}, "vibrations": {"method": "Our sums over the same harmonic r²SCAN+rVV10 modes and Allen–Feldman diffusivities of our DFT code, with the cells pooled. A participation ratio is 1 where all atoms share a mode's energy equally.", "known_error": "They weren't checked against measurements. In four cells of various glasses, VASP's wavenumbers agreed within about 5 cm⁻¹ (root mean square). So small a cell describes the lowest band poorly, and overstates a localised mode's participation ratio.", "columns": ["per cent of the modes", "their mean diffusivity in mm²/s", "per cent of the conductivity at 300 K", "their mean participation ratio at Γ", "per cent of the infrared intensity at Γ, by the Born charges of every cell"], "by_wavenumber_per_cm": {"0 to 50": [16.1, 0.291, 46.7, 0.45, 0.9], "50 to 100": [22.7, 0.149, 33.5, 0.43, 3.8], "100 to 150": [15.2, 0.065, 9.7, 0.28, 4.1], "150 to 200": [7.7, 0.019, 1.4, 0.1, 12.9], "200 to 250": [15.7, 0.038, 5.4, 0.16, 34.7], "250 to 300": [10.7, 0.022, 2.1, 0.13, 12.5], "300 to 350": [6.5, 0.017, 0.9, 0.05, 21.9], "350 to 400": [5.3, 0.009, 0.4, 0.04, 8.4], "450 to 500": [0.1, 0.013, 0.0, 0.02, 0.7]}}, "dielectric_response": {"method": "Perturbation theory in r²SCAN+rVV10 by our DFT code, on one shifted k-point, with the ions' part from the harmonic modes at Γ. One soft mode can dominate that part in a cell, so these are medians over every cell.", "known_error": "These weren't checked against measurements, and defect levels in a quenched cell's gap can inflate them. In 99 chalcogenide cells the electronic constant was a median 6% above that of a method in VASP, and the static one 9%. In cell 2, the program warned that the k-points may be too few for this response.", "electronic_dielectric_constant": 7.59, "static_dielectric_constant": 10.7, "mean_born_charges_e": {"As": 1.82, "S": -1.38, "Se": -1.07}}, "run_times": ["r²SCAN+rVV10 relaxation, perturbation theory with a field and Allen–Feldman sums in our DFT code, 6 runs (98 to 102 atoms): 944 to 1,122 s each on 16 vCPUs (AMD EPYC)."]}